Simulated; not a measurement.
{"formula": "VPdPtAu", "space_group": "P4mm", "property": "plasma frequency and Fermi velocity", "method": {"name": "r²SCAN", "program": "The DFT code and BoltzTraP2 26.3.1", "known_error": "In our tests on 28 metals, its plasma frequencies missed the measured ones by 13% in the median and were mostly too high, most of all in the magnets Fe and FeSn, at 1.7 and 2.6 times the measured."}, "notes": ["BoltzTraP2 interpolated the bands from 292 irreducible k-points. The sums over the Fermi surface are at 300 K, without spin–orbit coupling, averaged over magnetic domains. The plasma frequency is Drude's, unscreened. All electrons are taken to have one mean free path λ, which isn't calculated. Correlations that make electrons heavier are left out.", "These are the figures of the magnetic order that is given, and can change much with that order.", "The remaining notes are on the crystal's structure and ground state.", "r²SCAN can give a metal moments that are too large, or that the real one lacks, and can choose the wrong order."], "caution": "The crystal's structure or ground state is in some doubt; see the notes after the results.", "structure": {"cell": {"a": 2.781, "c": 7.95}, "sites": [["V", "1a", 0, 0, 0], ["Pd", "1b", 0.5, 0.5, 0.2306], ["Pt", "1b", 0.5, 0.5, 0.7774], ["Au", "1a", 0, 0, 0.4992]], "relaxed_in": "r²SCAN", "starting_structure": "a calculated one from the Alexandria database"}, "values": {"plasma_frequency_eV": 4.95, "rms_fermi_velocity_1e5_m_per_s": 4.25, "resistivity_times_mean_free_path_1e-16_ohm_m2": 9.43, "lowest_plasma_frequency_eV": 2.68, "highest_plasma_frequency_eV": 5.76, "resistivity_times_mean_free_path_along_best_axis_1e-16_ohm_m2": 7.1, "resistivity_times_mean_free_path_along_worst_axis_1e-16_ohm_m2": 27.3}, "ground_state": {"method": "r²SCAN", "program": "dft", "energy_above_hull_meV_per_atom": 73, "magnetic_order": "antiferromagnetic"}, "notes_on_the_results": {"notes": ["The plasma frequency is 5.76 eV in the ab plane and 2.68 along c, with a root mean square of 4.95. On their own k-mesh, these sums have 0.80 states per eV and atom at the Fermi level.", "The resistivity times λ is 7.10 × 10⁻¹⁶ Ω m² in the ab plane and 27.3 along c, with a harmonic mean of 9.43.", "The remaining notes are on the crystal's structure and ground state.", "In its magnetic order, a distortion strains the crystal by up to 0.6%, which is averaged out in the structure that is given."]}, "run_times": {"this_property": ["r²SCAN single point with band energies, 3 runs (8 atoms, 1,728 k-points, spin-polarised): from 50 s (bands at 113 k-points) to 64 s (bands at 320 k-points) on 16 vCPUs (AMD EPYC), summing to 2.9 min.", "BoltzTraP2, band interpolation and Boltzmann transport, 2 runs (8 atoms, 22 bands): 11 s (292 irreducible k-points) and 14 s (113 irreducible k-points) on 4 vCPUs (AMD EPYC).", "Together these used 48 vCPU-minutes."]}}